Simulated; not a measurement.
{"formula": "Cs2RbRuO4", "space_group": "C2", "property": "refractive index and optical absorption", "method": {"name": "r²SCAN by independent particles, moved to HSE06's gap, without excitons, local fields, phonons or spin–orbit coupling", "program": "dft", "known_error": "We have no test on magnets, and in our tests on 54 other crystals with direct gaps over 1.2 eV, it missed the refractive index measured below the gap by 3% on average."}, "notes": ["The onsets share the error of HSE06's gap. In our one test on a magnet of a 4d or 5d metal HSE06's gap was about 2 eV wider than the measured one, and in 44 magnetic insulators of 3d metals it missed by 0.7 eV on average.", "The remaining notes are on the crystal's structure and ground state.", "r²SCAN can choose the wrong magnetic order, or give one to a crystal that really has none."], "caution": "Some of these results are doubtful; see the notes after them.", "values": {"refractive_index_at_long_wavelengths": 1.87, "electronic_permittivity": 3.49, "refractive_index_at_589_nm": 1.98, "refractive_index_at_589_nm_by_polarisation": {"along b": 1.88, "at 4° from a": 2.02, "nearly perpendicular to the ab plane": 2.04}, "birefringence_at_long_wavelengths": 0.108, "birefringence_at_589_nm": 0.16, "abbe_number": null, "onset_of_direct_absorption_at_1_per_μm_eV": 2.48, "onset_above_band_gap_eV": 0.24, "onset_of_direct_absorption_at_10_per_μm_eV": 2.59, "direct_absorption_at_589_nm_per_μm": 0, "efficiency_of_an_ideal_solar_cell_0.5_μm_thick_by_direct_absorption_percent": 12.9}, "structure": {"cell": {"a": 9.046, "b": 7.644, "c": 6.973, "beta": 130.34}, "sites": [["Cs", "2a", 0, 0, 0], ["Cs", "2b", 0, 0.7244, 0.5], ["Rb", "2a", 0, 0.5018, 0], ["Ru", "2b", 0, 0.2119, 0.5], ["O", "4c", 0.1454, 0.3101, 0.8132], ["O", "4c", 0.185, 0.096, 0.5179]], "relaxed_in": "r²SCAN", "starting_structure": "a calculated one from the Alexandria database"}, "ground_state": {"method": "r²SCAN", "program": "dft", "energy_above_hull_meV_per_atom": 39, "magnetic_order": "antiferromagnetic"}, "notes_on_the_results": {"notes": ["Every transition is moved up by 1.31 eV, which makes the least direct gap 2.24 eV, as in HSE06. That is also its band gap, to within 0.02 eV.", "The transition across r²SCAN's least direct gap is forbidden or nearly so: its Kane energy 2|p|²/m is under 0.01 eV. No transition at that point up to 3.0 eV higher has a mean Kane energy of 1 eV.", "Some polarisation reaches 1 per μm at 2.31 eV, and at 2.57 eV all of them do, a spread of 0.26 eV. The first polarisation lies perpendicular to the ab plane and the last along b, 90° apart. In between, the strongest absorption falls back to 1.0 per μm, at 2.38 eV.", "Up to 9 eV, the mean ε₂, smoothed by 0.1 eV, has 5 peaks, of which the lowest in energy and the most prominent are 1.2 at 2.7 eV, 2.9 at 5.1 eV, 2.4 at 6.0 eV and 4.9 at 7.1 eV.", "The mean index rises by 0.2945 from 656 to 486 nm, for an Abbe number of 3.3, which doesn't count, since the crystal absorbs at or near those wavelengths.", "Sunlight (AM1.5G) offers 10.1 mA/cm² above the band gap of 2.23 eV, of which a film 500 nm thick on a mirror, with no reflection at its front, absorbs 7.3. With only the radiative loss of a perfect absorber with that gap, a film's efficiency would be 12.9%. That is as uncertain as the absorption near the edge.", "The shift exceeds the gap that it corrects, so the strength of the absorption near the edge is uncertain. Where that absorption is strong, the index is uncertain too, even at long wavelengths. In a magnet one shift for all transitions is crude, and those within an ion's own shell, which colour many such crystals, are missing.", "The remaining notes are on the crystal's structure and ground state.", "The crystal's relaxation began in space group I-4 with 8 atoms in the primitive cell, and didn't keep that symmetry.", "Without a U, the gap in r²SCAN of a compound with moments on an open d shell can be several times too narrow.", "The ground state leaves out spin–orbit coupling, which is strong on Ru, and can change or remove the moments, and with them the order and any gap."]}, "run_times": {"this_property": ["HSE06 single point with band energies (16 atoms, 24 k-points, bands at 4 k-points, spin-polarised): 54 s on 16 vCPUs (Intel Xeon).", "r²SCAN single point with independent-particle optics (16 atoms, 100 k-points, 50-point k-mesh for the optics, 146 bands, k·p interpolation between the k-points, spin-polarised): 31 s on 16 vCPUs (AMD EPYC).", "r²SCAN single point with independent-particle optics (16 atoms, 100 k-points, 1 k-point for the optics, 34 empty bands, spin-polarised): 24 s on 16 vCPUs (AMD EPYC).", "Together these used 29 vCPU-minutes."]}}